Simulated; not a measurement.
{"formula": "NpSeBr", "space_group": "Pmmn", "property": "one free layer's structure and bands, and the energy to peel it off the crystal", "method": {"name": "r²SCAN+rVV10, with HSE06 for the gap that is marked so", "program": "dft", "known_error": "Layers with moments or a Hubbard U are all but untested against measurement, and in our tests of r²SCAN+rVV10 on others its exfoliation energies lay within the wide scatter of measurements for three crystals and 35% under the one measurement for a fourth, the gaps of 11 monolayers were on average a fifth narrower than tunnelling spectra give on a substrate (which itself narrows them), and the ionisation energies of three dichalcogenides were within 0.15 eV of the usual values on a substrate, so that with the narrow gaps their affinities came out 0.4 to 0.6 eV too large, while wide-gap BN's ionisation energy was 1.5 eV too small. Those tests were all without HSE06."}, "notes": ["The gap is called direct or indirect in the zone of the layer's magnetic cell.", "X lies along the layer's a, and Y along its b.", "The f electrons may fill other orbitals in each run in HSE06 or with spin–orbit coupling, which isn't checked, so those gaps are less sure.", "The layer's other figures leave out spin–orbit coupling.", "The free layer keeps the order of spins that it has within the crystal, and no other was tried.", "The shortest contact between the crystal's layers is Br–Br.", "The layer was relaxed with about 14 Å of vacuum between its images, keeping its symmetry, and wasn't tested for distortions or unstable vibrations. Its cell is converged to about 0.3% by its stress, with any steps made between relaxations in fixed cells.", "The space group and the ground state are the bulk crystal's, as are the sizes of the errors in the later notes, though their warnings about the method hold for the layer too.", "The remaining notes are on the crystal's structure and ground state.", "A partly filled 5f shell has several states in r²SCAN, and a calculation can end in one that is up to 0.1 eV per atom above the lowest, with another gap and another ranking of the magnetic orders.", "The ground state's moments on neptunium are the spins alone, without the orbital moments that spin–orbit coupling brings. The real moments on neptunium, and their order, may be quite different, or they may vanish.", "r²SCAN puts the filled 5f levels of neptunium too high and the empty ones too low, so the real gap may be much wider than r²SCAN's.", "With spin–orbit coupling a gap in r²SCAN+rVV10 is usually too narrow, so it needn't be nearer the real one than the gap without.", "r²SCAN+rVV10 can choose the wrong magnetic order, or give one to a crystal that really has none."], "caution": "Some of these results are doubtful; see the notes after them.", "structure": {"free_layer": {"layer_group_in_its_standard_setting": "pmmn", "cell": {"a": 5.753, "b": 8.605, "gamma": 90.0}, "columns": ["element", "x", "y", "height_Å", "moment_within_its_sphere_μB"], "atoms": [["Np", 0.25, 0.375, -1.244, -3.73], ["Np", 0.25, 0.875, -1.244, 3.73], ["Np", 0.75, 0.125, 1.244, 3.73], ["Np", 0.75, 0.625, 1.244, -3.73], ["Se", 0.75, 0.375, -0.778, 0.03], ["Se", 0.75, 0.875, -0.778, -0.03], ["Se", 0.25, 0.125, 0.778, -0.03], ["Se", 0.25, 0.625, 0.778, 0.03], ["Br", 0.25, 0.125, -3.196, 0.0], ["Br", 0.25, 0.625, -3.196, 0.0], ["Br", 0.75, 0.375, 3.196, 0.0], ["Br", 0.75, 0.875, 3.196, 0.0]], "relaxed_in": "r²SCAN+rVV10"}, "bulk_crystal": {"origin_choice": 2, "cell": {"a": 4.361, "b": 5.731, "c": 7.815}, "sites": [["Np", "2a", 0.25, 0.25, 0.1619], ["Se", "2b", 0.25, 0.75, 0.0928], ["Br", "2b", 0.25, 0.75, 0.5912]], "relaxed_in": "r²SCAN+rVV10", "starting_structure": "a calculated one from the Alexandria database"}}, "values": {"exfoliation_energy_meV_per_Å2": 15.2, "exfoliation_energy_meV_per_atom": 64, "layer_band_gap_eV": 1.2, "layer_gap_is_direct": true, "layer_valence_top_at": "Y", "layer_conduction_bottom_at": "Y", "layer_band_gap_hse06_eV": 2.35, "layer_band_gap_with_spin_orbit_eV": 1.06, "layer_ionisation_energy_eV": 5.19, "layer_electron_affinity_eV": 3.99, "layer_magnetic_order": "antiferromagnetic", "layer_thickness_between_outermost_nuclei_Å": 6.39, "layer_strain_when_freed_percent": {"least": -1.3, "greatest": 0.4}, "layer_spacing_in_the_crystal_Å": 7.82, "shortest_contact_between_layers_Å": 3.87}, "ground_state": {"method": "r²SCAN+rVV10", "program": "dft", "energy_above_hull_meV_per_atom": 63, "magnetic_order": "antiferromagnetic", "kind_of_order_is_decided_in_this_method": false}, "notes_on_the_results": {"notes": ["Where the edges lie is less sure than the gap, since other valleys may come close.", "In HSE06, by the DFT code, at the same positions and without spin–orbit coupling, the layer's gap is 2.35 eV. The crystal's gap in HSE06 is 2.38 eV.", "In the DFT code's r²SCAN+rVV10, the layer's gap is 1.06 eV with spin–orbit coupling and 1.20 eV without. The run with the coupling was started with the spins along the layer's normal.", "The cell given is the layer's magnetic one, with 2 times the area of its chemical cell.", "The layer keeps about the crystal's gap, which suggests that its f electrons fill the same orbitals. If they don't, the exfoliation energy may be far off.", "The remaining notes are on the crystal's structure and ground state.", "Its orders lie further apart than couplings of spins could put them, mostly by their fillings of the 5f orbitals, so the order is in doubt."]}, "run_times": {"this_property": ["r²SCAN+rVV10 single point, 3 runs (12 atoms, 48 k-points, spin-polarised): 55 to 66 s each on 16 vCPUs (Intel Xeon), summing to 3.1 min.", "r²SCAN+rVV10 single point, 2 runs (12 atoms, 12 k-points, spin-polarised, cell with vacuum): 4.5 to 5.0 min each on 4 vCPUs (Intel Xeon).", "r²SCAN+rVV10 relaxation in a fixed cell, 4 runs (12 atoms, 12 k-points, spin-polarised, cell with vacuum): from 2.5 min to 3.6 min (both of those: 4 steps) on 16 vCPUs (Intel Xeon), summing to 12 min.", "r²SCAN+rVV10 single point with band energies, 5 runs (12 atoms, spin-polarised, cell with vacuum): from 1.8 min (8 k-points, bands at 13 k-points) to 2.4 min (12 k-points, bands at 35 k-points) on 16 vCPUs (Intel Xeon), summing to 10 min.", "HSE06 single point, 2 runs (12 atoms, 6 k-points, spin-polarised, cell with vacuum): 8.2 to 9.7 min each on 32 vCPUs (Intel Xeon).", "PBEsol+U single point, 4 runs (12 atoms, spin-polarised): from 33 s (8 k-points) to 3.8 min (4 k-points, cell with vacuum) on 4 vCPUs (Intel Xeon), summing to 7.5 min.", "PBEsol+U search for the lowest filling of the orbitals, 2 runs (12 atoms, spin-polarised, light settings): 2.2 min (4 k-points, cell with vacuum) and 3.7 min (8 k-points) on 4 vCPUs (Intel Xeon).", "HSE06 single point with band energies, 2 runs (12 atoms, 24 k-points, bands at 2 k-points, spin-polarised): 7.8 to 11 min each on 16 vCPUs (Intel Xeon).", "PBEsol+U single point, with its SCF unconverged (12 atoms, 8 k-points, spin-polarised): 3.2 min on 4 vCPUs (Intel Xeon).", "r²SCAN+rVV10+SOC single point with band energies, 2 runs (12 atoms, 8 k-points, cell with vacuum): 9.2 min (bands at 13 k-points) and 23 min (with a search for the band edges over many further k-points) on 16 vCPUs (Intel Xeon).", "Together these used 32 vCPU-hours."]}}